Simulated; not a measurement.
{"formula": "Sr3Sn2As4", "space_group": "P2_1/c", "property": "effective masses", "method": {"name": "r²SCAN+rVV10 without spin–orbit coupling or phonons, as the bare bands' conductivity masses, averaged over each edge's carriers at 300 K", "program": "The DFT code and BoltzTraP2 26.3.1", "known_error": "In our tests against HSE06 with spin–orbit coupling, r²SCAN's mean masses were 8% off for the electrons of 12 semiconductors and 13% off for the holes of nine, which were mostly too light."}, "notes": ["A carrier's mass is the harmonic mean over directions.", "The distance to the next band is the least at one k-point, among the states within 0.1 eV of the edge.", "Spin–orbit coupling on its heavy atoms can change the masses markedly.", "Coordinates of k are in the reciprocal axes of the conventional cell."], "caution": "The crystal's structure or ground state is in some doubt; see the notes after the results.", "values": {"electron_mass_mₑ": 0.55, "electron_masses_by_direction_mₑ": {"normal to the bc plane": 0.35, "along c": 0.51, "along b": 1.7}, "electron_density_of_states_mass_mₑ": 1.0, "effective_density_of_conduction_states_at_300_K_per_cm3": 2.6e+19, "conduction_bottom_at": "zone-boundary point k = (0.5, 0, −0.5)", "distance_to_the_next_conduction_band_eV": 0.0, "hole_mass_mₑ": 0.73, "hole_masses_by_direction_mₑ": {"at 16° from c": 1.2, "across that direction": 0.61}, "hole_density_of_states_mass_mₑ": 0.78, "effective_density_of_valence_states_at_300_K_per_cm3": 1.7e+19, "valence_top_at": "Γ", "distance_to_the_next_valence_band_eV": 0.11}, "structure": {"cell": {"a": 7.716, "b": 19.201, "c": 7.724, "beta": 111.97}, "sites": [["Sr", "4e", 0.2119, 0.1824, 0.009], ["Sr", "4e", 0.2592, 0.0607, 0.511], ["Sr", "4e", 0.263, 0.5615, 0.5058], ["Sn", "4e", 0.2069, 0.6223, 0.0288], ["Sn", "4e", 0.3206, 0.7436, 0.9102], ["As", "4e", 0.0045, 0.0544, 0.7588], ["As", "4e", 0.0227, 0.6826, 0.2224], ["As", "4e", 0.4745, 0.1949, 0.7721], ["As", "4e", 0.4913, 0.0634, 0.2464]], "relaxed_in": "r²SCAN+rVV10", "starting_structure": "a calculated one from the Materials Project"}, "ground_state": {"method": "r²SCAN+rVV10", "program": "dft", "energy_above_hull_meV_per_atom": 0, "magnetic_order": "none"}, "notes_on_the_results": {"notes": ["The remaining notes are on the crystal's structure and ground state.", "Learned potentials relaxed some other structures of this formula and put them higher, and DFT didn't calculate them, so one may still be lower.", "At its size, the gap in r²SCAN+rVV10 is typically 20 to 40% too narrow, by our tests, and can be under half the real one."]}, "run_times": {"this_property": ["r²SCAN+rVV10 single point with band energies, 7 runs (36 atoms, 24 k-points): from 23 s (bands at 1 k-point) to 3.3 min (bands at 320 k-points) on 16 vCPUs (AMD EPYC), summing to 15 min.", "BoltzTraP2, band interpolation and Boltzmann transport (36 atoms, 9 bands, 655 irreducible k-points): 11 s on 4 vCPUs (Intel Xeon).", "Together these used 4.1 vCPU-hours."]}}